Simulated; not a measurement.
{"formula": "Li2GeS3", "space_group": "Cmc2_1", "property": "effective masses", "method": {"name": "r²SCAN without spin–orbit coupling or phonons, as the bare bands' conductivity masses, averaged over each edge's carriers at 300 K", "program": "The DFT code and BoltzTraP2 26.3.1", "known_error": "In our tests against HSE06 with spin–orbit coupling, r²SCAN's mean masses were 8% off for the electrons of 12 semiconductors and 13% off for the holes of nine, which were mostly too light."}, "notes": ["A carrier's mass is the harmonic mean over directions.", "The distance to the next band is the least at one k-point, among the states within 0.1 eV of the edge.", "Coordinates of k are in the reciprocal axes of the conventional cell.", "The remaining notes are on the crystal's structure and ground state.", "The gap in r²SCAN is typically 20 to 30% too narrow, by our tests."], "caution": "The crystal's structure or ground state is in some doubt; see the notes after the results.", "structure": {"cell": {"a": 11.752, "b": 6.793, "c": 6.142}, "sites": [["Li", "8b", 0.1667, 0.154, 0], ["Ge", "4a", 0, 0.3334, 0.4844], ["S", "4a", 0, 0.3495, 0.8617], ["S", "8b", 0.1563, 0.1886, 0.3904]], "relaxed_in": "r²SCAN", "starting_structure": "a calculated one, made by putting other elements into a structure from the Materials Project or the Crystallography Open Database and relaxing it with the learned potential PET-OMat"}, "values": {"electron_mass_mₑ": 0.83, "electron_masses_by_direction_mₑ": {"along c": 0.67, "along a": 0.83, "along b": 1.1}, "electron_density_of_states_mass_mₑ": 2.0, "effective_density_of_conduction_states_at_300_K_per_cm3": 7e+19, "conduction_bottom_at": "near k = (1, 0.33, 0.32)", "distance_to_the_next_conduction_band_eV": 0.19, "hole_mass_mₑ": 1.2, "hole_masses_by_direction_mₑ": {"along c": 0.53, "along a": 3.2, "along b": 3.5}, "hole_density_of_states_mass_mₑ": 2.1, "effective_density_of_valence_states_at_300_K_per_cm3": 7.9e+19, "valence_top_at": "Γ", "distance_to_the_next_valence_band_eV": 0.0}, "ground_state": {"method": "r²SCAN", "program": "dft", "energy_above_hull_meV_per_atom": 0, "magnetic_order": "none"}, "notes_on_the_results": {"notes": ["The remaining notes are on the crystal's structure and ground state.", "Learned potentials relaxed some other structures of this formula and put them higher, and DFT didn't calculate them, so one may still be lower."]}, "run_times": {"this_property": ["r²SCAN single point with band energies, 2 runs (12 atoms, 48 k-points): 5 s (bands at 1 k-point) and 15 s (bands at 47 k-points) on 4 vCPUs (AMD EPYC).", "r²SCAN single point with band energies, 5 runs (12 atoms, 48 k-points): from 7 s (bands at 275 k-points) to 16 s (bands at 257 k-points) on 16 vCPUs, summing to 55 s.", "BoltzTraP2, band interpolation and Boltzmann transport (12 atoms, 6 bands, 737 irreducible k-points): 22 s on 4 vCPUs (AMD EPYC).", "Together these used 17 vCPU-minutes."]}}